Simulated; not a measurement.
{"formula": "C2H10Cl4CuN2", "space_group": "P2_1/c", "property": "relaxed structure and formation energy", "method": {"name": "r²SCAN+rVV10", "program": "dft", "known_error": "On molecular and organic crystals with hydrogen in our tests, none with a Hubbard U, it put 14 formation energies 0.1 eV per atom below their measured enthalpies, and made volumes 5% too small, on average. Its competing phases and elements may have used any of our builds. Put on one zero, their energies agreed within 0.13 meV per atom in nine of ten, but about one magnetic run in fifty ended in another state."}, "notes": ["The hull is built from a list of measured and predicted phases of these elements, in the same method. Most of those were relaxed by a learned potential and then loosely by DFT, which in a few left the potential's cell as it was.", "In our tests the cohesive energies of 22 transition metals missed by 0.4 eV per atom on average, and a compound carries its elements' errors in proportion.", "The formation energy leaves out zero-point energy, which matters with so much hydrogen, and in our tests those of compounds rich in N–H bonds lay 0.06 to 0.19 eV per atom below their measured enthalpies.", "An organic compound can lie far above the hull and still keep, since its bonds change only over high barriers.", "The groups are judged by their atoms' distances, and leave out bonds to metals.", "A label such as H1 counts that element's sites, in the structure's order.", "The formation energy is relative to N₂ molecules, H₂ molecules, fcc Cu, graphite and Cl₂ molecules.", "Our list of phases has no other structure of this formula, so none was compared.", "r²SCAN binds monovalent Cu in halides too weakly against divalent Cu and the metal, by 0.3 to 0.5 eV for each Cu atom in our tests against measurement. So it makes the real CuCl, CuBr and CuI unstable, and halides with less Cu too stable.", "Its gap is called direct or indirect in the zone of the magnetic cell, which is twice as large as the crystal's primitive cell and folds its bands.", "Without a U, the gap in r²SCAN+rVV10 of a compound with moments on an open d shell can be several times too narrow.", "r²SCAN+rVV10 can choose the wrong magnetic order, or give one to a crystal that really has none."], "structure": {"cell": {"a": 8.064, "b": 7.324, "c": 7.003, "beta": 88.11}, "sites": [["N", "4e", 0.2677, 0.023, 0.5004], ["H", "4e", 0.1779, 0.5467, 0.9269], ["H", "4e", 0.2398, 0.0127, 0.6446], ["H", "4e", 0.2611, 0.1602, 0.4658], ["H", "4e", 0.4324, 0.6973, 0.9994], ["H", "4e", 0.4501, 0.5522, 0.7968], ["Cu", "2a", 0, 0, 0], ["C", "4e", 0.4335, 0.5553, 0.952], ["Cl", "4e", 0.0345, 0.7132, 0.7358], ["Cl", "4e", 0.2836, 0.0395, 0.9725]], "relaxed_in": "r²SCAN+rVV10", "before_relaxation": {"source": "a calculated one from the Materials Project", "space_group": "P2_1/c", "cell": {"a": 8.256, "b": 7.454, "c": 7.221, "beta": 90.33}, "sites": [["N", "4e", 0.2716, 0.0213, 0.4987], ["H", "4e", 0.1813, 0.5518, 0.9294], ["H", "4e", 0.251, 0.0142, 0.6409], ["H", "4e", 0.2608, 0.156, 0.4613], ["H", "4e", 0.4348, 0.695, 0.9897], ["H", "4e", 0.4451, 0.5435, 0.7991], ["Cu", "2a", 0, 0, 0], ["C", "4e", 0.4335, 0.5526, 0.9507], ["Cl", "4e", 0.04, 0.7057, 0.7324], ["Cl", "4e", 0.2789, 0.042, 0.9695]]}}, "values": {"formation_energy_eV_per_atom": -0.553, "energy_above_hull_meV_per_atom": 54, "cohesive_energy_eV_per_atom": 3.59, "band_gap_eV": 0.98, "gap_is_direct": false, "least_direct_gap_eV": 1.11, "density_g_per_cm3": 2.15, "volume_Å3_per_atom": 10.88, "magnetic_order": "antiferromagnetic", "kind_of_order_is_decided_in_this_method": true, "net_moment_μB_per_formula_unit": 0.0, "covalent_groups_of_non_metals_per_formula_unit": {"C2H10N2": 1}, "dimensions_of_bonding": 2, "is_polar": false, "nearest_neighbours_Å": {"N–H": 1.03, "H–C": 1.09, "H–Cl": 2.17, "Cu–Cl": 2.3}, "neighbours": {"N": "3 H (1 at 1.03 and 2 at 1.04 Å) and 1 C at 1.48 Å", "H1 and H3": "1 N at 1.04 Å, facing 1 Cl at 2.17 to 2.21 Å (N–H···Cl 163 to 168°)", "H2": "1 N at 1.03 Å, facing 1 Cl at 2.34 Å (N–H···Cl 157°)", "H4 and H5": "1 C at 1.09 Å", "Cu": "6 Cl (2 at 2.30, 2 at 2.31 and 2 at 2.81 Å) [CuCl₆ octahedron, uneven bonds]", "C": "2 H at 1.09 Å (109° apart), 1 N at 1.48 Å and 1 C at 1.52 Å (N–C–C 110°)", "Cl1": "1 H at 2.17 Å (bonded to another atom) and 2 Cu at 2.30 and 2.81 Å (Cu–Cl–Cu 166°)", "Cl2": "1 H at 2.21 Å (bonded to another atom) and 1 Cu at 2.31 Å"}, "lowest_mixture_of_other_formulas": [{"formula": "NH4Cl", "space_group": "P-43m", "share_of_atoms": 0.632, "formation_energy_eV_per_atom": -0.706, "structure_is_from": "the Materials Project"}, {"formula": "CuCl2", "space_group": "C2/m", "share_of_atoms": 0.158, "formation_energy_eV_per_atom": -0.804, "structure_is_from": "the Materials Project"}, {"formula": "CH4", "space_group": "I-43m", "share_of_atoms": 0.132, "formation_energy_eV_per_atom": -0.258, "structure_is_from": "the Materials Project"}, {"formula": "C", "share_of_atoms": 0.079}], "energy_above_that_mixture_meV_per_atom": 54}, "notes_on_the_results": {"notes": ["DFT reaches this structure both by itself and after a learned potential has taken the relaxation's first steps. No distortion of lower symmetry was looked for, except any that an order of spins or orbitals brings, so the crystal may be unstable against one.", "Through its 6 Cl, Cu shares corners with 4 Cu (Cu–Cl–Cu 166°). That count leaves out N and C.", "The strongest bonds, judged by their lengths, form layers and separate C₂H₁₀N₂ groups, and the shortest contact between those is H–Cl at 2.17 Å. Between atoms other than H it is N–Cl at 3.19 Å.", "The relaxed crystal is itself among the listed phases, one from the Materials Project, and the Materials Project or the COD lists a sample in its space group."]}, "run_times": {"relaxation_and_ground_state": ["The learned potential PET-MAD, first guess at the structure, which DFT may not use (38 atoms): 16 s on 4 vCPUs (Intel Xeon).", "r²SCAN+rVV10 single point, 15 runs: from 13 s (38 atoms, 36 k-points, light settings) to 77 s (76 atoms, 18 k-points, spin-polarised, light settings) on 4 vCPUs, summing to 9.7 min.", "r²SCAN+rVV10 single point, 2 runs (spin-polarised): 3 s (76 atoms, 16 k-points, light settings) and 4 s (38 atoms, 128 k-points) on one H100 GPU.", "r²SCAN+rVV10 single point, 2 runs (spin-polarised): 31 s (76 atoms, 16 k-points, light settings) and 34 s (38 atoms, 128 k-points) on 16 vCPUs.", "r²SCAN+rVV10 relaxation, 2 runs (48 k-points, spin-polarised): 5 s (76 atoms, 4 steps) and 6 s (38 atoms, 8 steps) on one H100 GPU.", "r²SCAN+rVV10 relaxation (38 atoms, 24 k-points, spin-polarised, 6 steps): 33 s on 4 vCPUs (Intel Xeon Platinum 8559C).", "r²SCAN+rVV10 relaxation (38 atoms, 96 k-points, spin-polarised, 2 steps): 22 s on 16 vCPUs (Intel Xeon).", "r²SCAN+rVV10 single point with band energies, 3 runs (76 atoms, 48 k-points, spin-polarised): from 64 s (bands at 71 k-points) to 87 s (bands at 72 k-points) on 16 vCPUs (AMD EPYC), summing to 3.8 min.", "r²SCAN+rVV10 single point with band energies (76 atoms, 48 k-points, bands at 9 k-points, spin-polarised): 4 s on one H100 GPU.", "Together these used 2.1 vCPU-hours and 22 s of an H100."]}}